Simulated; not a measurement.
{"formula": "C5H16NO5P", "space_group": "P-1", "property": "relaxed structure and formation energy", "method": {"name": "r²SCAN+rVV10", "program": "dft", "known_error": "On molecular and organic crystals with hydrogen in our tests, none with a Hubbard U, it put 14 formation energies 0.1 eV per atom below their measured enthalpies, and made volumes 5% too small, on average. Its competing phases and elements may have used any of our builds. Put on one zero, their energies agreed within 0.13 meV per atom in nine of ten, but about one magnetic run in fifty ended in another state."}, "notes": ["The hull is built from a list of measured and predicted phases of these elements, in the same method. Most of those were relaxed by a learned potential and then loosely by DFT, which in a few left the potential's cell as it was.", "The formation energy leaves out zero-point energy, which matters with so much hydrogen.", "The cohesive energy is relative to free atoms, and not to free molecules.", "An organic compound can lie far above the hull and still keep, since its bonds change only over high barriers.", "The groups are judged by their atoms' distances, and leave out bonds to metals.", "A label such as C1 counts that element's sites, in the structure's order.", "The formation energy is relative to graphite, H₂ molecules, black P (measured enthalpies usually start from red P or else from white P, which lies higher), O₂ molecules and N₂ molecules.", "Our list of phases has no other structure of this formula, so none was compared.", "In a crystal of molecules, the gap in r²SCAN+rVV10 was typically 35 to 45% narrower than by G₀W₀ in our tests."], "values": {"formation_energy_eV_per_atom": -0.654, "energy_above_hull_meV_per_atom": 108, "cohesive_energy_eV_per_atom": 4.17, "band_gap_eV": 5.85, "gap_is_direct": true, "least_direct_gap_eV": 5.85, "density_g_per_cm3": 1.51, "volume_Å3_per_atom": 7.89, "magnetic_order": "none", "covalent_groups_of_non_metals_per_formula_unit": {"C5H14NO": 1, "H2PO4": 1}, "dimensions_of_bonding": 0, "is_polar": false, "nearest_neighbours_Å": {"H–O": 1.01, "C–H": 1.09, "C–N": 1.5, "P–O": 1.51}, "neighbours": {"C1": "2 H at 1.09 Å (109° apart), 1 N at 1.51 Å and 1 C at 1.52 Å (N–C–C 115°)", "C2, C4 and C5": "3 H at 1.09 Å and 1 N at 1.50 Å", "C3": "2 H at 1.09 Å (108° apart), 1 O at 1.42 Å and 1 C at 1.52 Å (O–C–C 107°)", "H1, H2, H4, H5, H6, H7, H8, H9, H10, H11, H12, H13 and H14": "1 C at 1.09 Å", "H3, H15 and H16": "1 O at 1.01 to 1.02 Å, facing 1 O at 1.52 to 1.54 Å (O–H···O 173 to 174°)", "P": "4 O (2 at 1.51, 1 at 1.58 and 1 at 1.59 Å)", "O1 and O5": "1 P at 1.51 Å", "O2": "1 H at 1.01 Å and 1 C at 1.42 Å", "O3 and O4": "1 H at 1.01 to 1.02 Å and 1 P at 1.58 to 1.59 Å", "N": "4 C (3 at 1.50 and 1 at 1.51 Å)"}, "lowest_mixture_of_other_formulas": [{"formula": "NH4H2PO4", "space_group": "Fdd2", "share_of_atoms": 0.429, "formation_energy_eV_per_atom": -1.296, "structure_is_from": "the Materials Project"}, {"formula": "CH4", "space_group": "I-43m", "share_of_atoms": 0.357, "formation_energy_eV_per_atom": -0.258, "structure_is_from": "the Materials Project"}, {"formula": "H2O", "space_group": "R-3", "share_of_atoms": 0.107, "formation_energy_eV_per_atom": -1.067, "structure_is_from": "the Materials Project"}, {"formula": "C", "share_of_atoms": 0.107}], "energy_above_that_mixture_meV_per_atom": 108}, "measured": ["The calculation began from the structure of COD 2221239 (Fujita et al., Acta Crystallographica E, 2009, doi:10.1107/S1600536809007259).", "Measured: volume 8.46 Å³/atom (193 K, diffraction)."], "structure": {"cell": {"a": 6.784, "b": 7.717, "c": 9.248, "alpha": 83.75, "beta": 71.42, "gamma": 74.46}, "sites": [["C", "2i", -0.0128, 0.3333, 0.1534], ["C", "2i", 0.0924, 0.2097, 0.3826], ["C", "2i", 0.1165, 0.1685, 0.0587], ["C", "2i", 0.2082, 0.5279, 0.6025], ["C", "2i", 0.2451, 0.823, 0.6421], ["H", "2i", 0.0242, 0.068, 0.0755], ["H", "2i", 0.0305, 0.2026, 0.5068], ["H", "2i", 0.0631, 0.2297, 0.8537], ["H", "2i", 0.0861, 0.4283, 0.1394], ["H", "2i", 0.0973, 0.4411, 0.6325], ["H", "2i", 0.158, 0.9552, 0.6884], ["H", "2i", 0.1548, 0.6008, 0.8814], ["H", "2i", 0.1675, 0.0761, 0.336], ["H", "2i", 0.206, 0.2943, 0.3457], ["H", "2i", 0.2625, 0.552, 0.4796], ["H", "2i", 0.3103, 0.8326, 0.5183], ["H", "2i", 0.2641, 0.1058, 0.0875], ["H", "2i", 0.3717, 0.7601, 0.6934], ["H", "2i", 0.3436, 0.4695, 0.6463], ["H", "2i", 0.4705, 0.6439, 0.9242], ["H", "2i", 0.4155, 0.1937, 0.8118], ["P", "2i", 0.3271, 0.6989, 0.1708], ["O", "2i", 0.0877, 0.7638, 0.242], ["O", "2i", 0.1757, 0.2276, 0.904], ["O", "2i", 0.3904, 0.7495, -0.0054], ["O", "2i", 0.4274, 0.8178, 0.2437], ["O", "2i", 0.4211, 0.5007, 0.1956], ["N", "2i", 0.0924, 0.7044, 0.6775]], "relaxed_in": "r²SCAN+rVV10", "before_relaxation": {"source": "a measured one from the Crystallography Open Database", "space_group": "P-1", "cell": {"a": 6.923, "b": 8.281, "c": 9.233, "alpha": 84.46, "beta": 71.41, "gamma": 70.76}, "sites": [["C", "2i", 0.0122, 0.3227, 0.1424], ["C", "2i", 0.1299, 0.2169, 0.3699], ["C", "2i", 0.1444, 0.1635, 0.0453], ["C", "2i", 0.1907, 0.5384, 0.6106], ["C", "2i", 0.1971, 0.8226, 0.6513], ["H", "2i", 0.0596, 0.0844, 0.0584], ["H", "2i", 0.0805, 0.2089, 0.4815], ["H", "2i", 0.097, 0.232, 0.842], ["H", "2i", 0.0978, 0.402, 0.1227], ["H", "2i", 0.1042, 0.4609, 0.6367], ["H", "2i", 0.1107, 0.9364, 0.6958], ["H", "2i", 0.1168, 0.6199, 0.8904], ["H", "2i", 0.2117, 0.1024, 0.3255], ["H", "2i", 0.2219, 0.2902, 0.3403], ["H", "2i", 0.236, 0.5536, 0.4997], ["H", "2i", 0.2542, 0.8319, 0.5403], ["H", "2i", 0.275, 0.1035, 0.0755], ["H", "2i", 0.3164, 0.7743, 0.6943], ["H", "2i", 0.3179, 0.4896, 0.6453], ["H", "2i", 0.459, 0.643, 0.933], ["H", "2i", 0.475, 0.207, 0.791], ["P", "2i", 0.3165, 0.6899, 0.1745], ["O", "2i", 0.0777, 0.7534, 0.2451], ["O", "2i", 0.2017, 0.2172, 0.8902], ["O", "2i", 0.3798, 0.7343, 0.0008], ["O", "2i", 0.4039, 0.8007, 0.2519], ["O", "2i", 0.422, 0.5024, 0.1969], ["N", "2i", 0.0595, 0.7083, 0.6875]]}}, "notes_on_the_results": {"notes": ["DFT reaches this structure both by itself and after a learned potential has taken the relaxation's first steps. No distortion of lower symmetry was looked for, except any that an order of spins or orbitals brings, so the crystal may be unstable against one.", "Its volume ends 7% smaller and its cell's b ends 7% shorter than in the measured structure from which it began. The calculation leaves out thermal and zero-point expansion.", "The strongest bonds, judged by their lengths, form separate C₅H₁₄ON and H₂PO₄ groups, and the shortest contact between those is H–O at 1.52 Å. That joins two of one kind of part, and not parts of different kinds. Between atoms other than H it is O–O at 2.54 Å.", "No moments survive from a start with parallel spins.", "The band gap is direct, at Γ."]}, "run_times": {"relaxation_and_ground_state": ["The learned potential PET-MAD, first guess at the structure, which DFT may not use (56 atoms): 48 s on 4 vCPUs (AMD EPYC).", "r²SCAN+rVV10 single point, 2 runs (56 atoms, 24 k-points, spin-polarised): 9 to 12 s each on 16 vCPUs (AMD EPYC).", "r²SCAN+rVV10 relaxation, 5 runs (56 atoms): from 8 s (24 k-points, 2 steps) to 30 s (24 k-points, 13 steps) on 16 vCPUs (AMD EPYC), summing to 92 s.", "r²SCAN+rVV10 single point with band energies, 2 runs (56 atoms, 24 k-points): 7 s (bands at 8 k-points) and 22 s (bands at 104 k-points) on 16 vCPUs (AMD EPYC).", "Together these used 41 vCPU-minutes."]}}